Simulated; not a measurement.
{"material": "amorphous SiO₂/largely crystalline HfO₂ with an oxide layer of Ac, at 10.9×10¹⁴ cations/cm²", "family": "thinner and thicker dipole layers between amorphous silica and largely crystalline hafnia", "design": {"dopant": "Ac", "codopant": null, "share": 50, "cations": 12}, "added_cations_1e14_per_cm2": {"Ac": 10.88}, "method": "Learned potentials made this structure. NEP89 quenched the two films, and PET-MAD relaxed them, and then, with every mass set to 25 u, melted the middle of the stack at 5000 K, held it at 3200 K for 4.5 ps, cooled it to 1400 K in 9 ps and then to 100 K, and relaxed it. r²SCAN at 500 eV (PAW, Γ point, dipole correction) then relaxed it for up to 12 steps, towards 0.12 eV/Å. Atoms tagged 0 stayed where the potentials put them, and those tagged 2 moved as one body. The undoped stacks' and crystalline oxides' values were calculated beforehand in the DFT code, with the same PAW files. A threshold shift is the vacuum step of a blank, which is the same stack with a layer of HfO₂, less this stack's. The blank's layer has as many cations as this one. What HSE06 adds to the blank is taken from a blank with eight. No cell was tested for whether bonds still join the silica to the hafnia.", "check_against_measurements": "At this dose the method failed its check. With La, Al and Y, mean shifts from the blank were 0.37 V off, where predicting no shift gives 0.29, though the three came out in the measured order. From the stack with no layer, which wasn't the check's zero, they were 0.20 V off. The measured values were interpolated or scaled from other doses, and the other elements and quantities are unchecked at this one. No measured shift was compared for Ac.", "limits": "There is no silicon channel, gate metal or fixed charge, and the layer was put at the interface by hand. The potentials have no explicit long-range electrostatics. PET-MAD's energies favour large dipoles more than r²SCAN's do, so it probably exaggerates differences between layers. The slab's free faces can set its gap. The melt's height is fixed by an assumed volume for each oxide, which the added thickness mostly repeats.", "note": "This is one small glass. Its step scatters from glass to glass by 0.6 to 1.2 V, depending on the layer, so only the mean of many is a prediction. A state's shares are as the DFT code divides it among the atoms, and another division would give other shares.", "zero_of_the_shifts": "The blank only adds HfO₂ to HfO₂, which should shift nothing, yet its vacuum step lies 0.41 ± 0.05 V from that of the stack with no layer, for an unknown cause. So the zero of these shifts is unsure by about that much, and those from the blank were mostly more negative than the measured ones.", "threshold_shift_of_all_cells_V": {"mean": -0.761, "standard_error": 0.081, "cells": 127, "mean_from_the_stack_with_no_layer": -0.349}, "r2SCAN": {"vacuum_step_hafnia_less_silica_eV": 0.382, "slab_gap_eV": 2.738, "highest_filled_state_shares": {"O": 0.91, "Si": 0.01, "Hf": 0.01, "Ac": 0.08}, "lowest_empty_state_shares": {"O": 0.52, "Si": 0.47, "Hf": 0.0, "Ac": 0.0}, "threshold_shift_V": -1.126, "largest_force_left_eV_per_angstrom": 0.113, "dopants": {"Ac": {"effective_coordination_number": 5.76, "oxygen_bond_angstrom": 2.549, "share_of_its_oxygens_on_Si": 0.33, "share_of_its_oxygens_on_Hf": 0.57}}, "Si_O_Si_bridges": 41, "oxygens_on_one_Si": 13, "O_O_bonds": 0}, "structure_from_the_learned_potentials": {"cell_angstrom": [10.5, 10.5, 32.0], "elements": "O O O Si O Si O Si O O O Si Si O Si O Si O O Si O O O Si Si O O O Si Si O Si O Si O Si O Si O Si O O Si O Si O O O O Si O O O O O O O O O O Si O Si O Si O O O O O Si O Hf Hf O Hf O O O O O O Hf O Hf Hf O Hf O Hf O O O O O Hf Hf Hf O O Hf O Hf O O O O Hf Hf O O O Hf O O O Hf O O Hf O O O Hf O O O O O O Hf O Hf O O O Hf O O Hf O O Hf O Ac Ac O Ac O Ac O Ac O Ac O Ac Ac O O O O O O Ac O O O O Ac Ac O Ac O O", "tags": "111010011010001111101001000000111001010101100100101101010011110010001110222112122122121111221112111212121121212122121122212221212111212212121221111111111111111111111111111111", "positions_angstrom": [[3.034, 5.738, 10.215], [8.494, 1.83, 15.38], [4.565, 0.046, 9.993], [3.048, 6.274, 8.707], [7.814, 4.114, 12.763], [3.704, 4.766, 6.242], [3.866, 1.414, 7.753], [3.466, 1.072, 10.848], [3.115, 0.696, 12.368], [5.513, 8.206, 5.628], [5.221, 7.246, 17.63], [8.765, 9.824, 6.56], [5.03, 0.634, 8.569], [2.208, 0.648, 5.804], [0.772, 8.85, 14.356], [5.661, 6.233, 12.512], [5.609, 7.809, 8.971], [6.615, 8.714, 12.812], [8.339, 1.651, 10.125], [8.962, 6.721, 6.751], [3.48, 8.243, 12.117], [8.94, 5.704, 8.031], [10.147, 10.12, 5.716], [1.95, 8.199, 11.728], [7.987, 1.631, 8.547], [7.657, 6.452, 5.781], [0.04, 3.918, 9.188], [5.44, 9.821, 7.678], [5.764, 9.775, 6.071], [8.961, 4.293, 8.828], [2.14, 0.833, 9.873], [6.638, 7.412, 11.94], [1.804, 3.952, 11.47], [3.611, 1.467, 6.152], [2.461, 5.691, 5.639], [5.821, 7.126, 16.121], [8.666, 0.412, 7.75], [8.401, 5.05, 11.61], [1.766, 6.825, 7.886], [1.19, 10.069, 9.461], [6.324, 6.992, 7.825], [7.968, 4.484, 10.113], [2.458, 5.433, 11.683], [6.371, 1.542, 8.62], [6.106, 6.777, 6.219], [8.719, 0.577, 12.402], [8.414, 3.063, 7.898], [5.112, 5.533, 5.816], [1.67, 8.697, 10.191], [1.471, 6.856, 6.277], [6.319, 7.893, 10.349], [10.235, 10.4, 10.13], [4.819, 0.511, 5.476], [4.34, 2.419, 10.862], [8.879, 8.308, 7.156], [1.428, 6.642, 11.968], [3.632, 4.993, 7.863], [3.628, 3.132, 5.83], [0.984, 9.045, 12.742], [0.015, 2.223, 11.406], [9.488, 0.971, 11.082], [8.059, 6.624, 11.778], [1.202, 9.896, 6.222], [1.726, 8.403, 5.742], [4.865, 5.447, 13.695], [1.096, 9.805, 7.826], [4.09, 7.516, 8.906], [7.354, 10.024, 5.743], [5.392, 3.979, 14.083], [3.34, 5.262, 13.052], [0.343, 3.707, 10.823], [10.402, 6.494, 6.01], [4.151, 9.429, 26.09], [9.408, 9.424, 26.102], [5.298, 0.676, 26.524], [5.01, 9.363, 22.436], [1.362, 3.998, 22.825], [0.372, 2.424, 24.706], [4.083, 4.391, 19.067], [5.624, 5.928, 24.705], [5.294, 4.179, 26.52], [6.485, 7.445, 22.867], [4.147, 5.925, 26.09], [8.154, 2.424, 24.52], [5.288, 3.813, 20.482], [1.489, 0.676, 24.988], [9.318, 4.584, 22.386], [0.153, 6.575, 19.04], [5.302, 1.788, 20.487], [7.731, 5.884, 21.96], [0.375, 9.426, 24.707], [8.149, 5.928, 24.519], [10.374, 4.87, 18.033], [5.774, 5.85, 20.876], [6.502, 4.561, 22.908], [1.484, 7.675, 24.984], [8.836, 4.002, 19.32], [2.872, 2.201, 22.377], [7.576, 0.792, 18.851], [2.858, 0.681, 26.463], [8.824, 1.353, 17.285], [0.051, 7.67, 26.518], [4.787, 5.89, 22.767], [5.294, 7.676, 26.521], [1.219, 7.697, 22.938], [10.328, 3.093, 20.321], [8.112, 0.676, 26.481], [3.774, 0.444, 19.848], [4.148, 2.425, 26.092], [6.426, 0.318, 22.75], [2.897, 5.922, 24.501], [8.736, 9.886, 16.858], [1.485, 4.174, 24.985], [2.903, 9.437, 24.503], [10.228, 7.719, 14.806], [5.629, 9.429, 24.711], [10.14, 2.734, 22.32], [9.992, 8.416, 18.866], [2.854, 4.177, 26.459], [9.406, 2.422, 26.102], [0.369, 5.923, 24.702], [9.336, 7.12, 22.095], [8.109, 7.676, 26.476], [6.739, 4.176, 25.002], [0.051, 4.173, 26.52], [7.325, 3.365, 20.444], [2.901, 2.424, 24.502], [1.122, 1.173, 22.754], [2.855, 7.678, 26.453], [3.966, 7.561, 22.091], [7.191, 0.924, 20.912], [1.316, 6.084, 20.556], [9.403, 5.922, 26.101], [1.708, 6.945, 17.804], [8.108, 4.175, 26.476], [8.158, 9.434, 24.52], [0.485, 5.972, 22.395], [0.055, 0.673, 26.523], [8.617, 5.926, 19.858], [6.743, 0.677, 25.005], [8.896, 1.281, 21.923], [5.628, 2.426, 24.712], [6.738, 7.677, 25.002], [2.638, 9.37, 19.292], [6.274, 2.244, 12.284], [1.347, 1.977, 14.163], [3.704, 0.36, 22.148], [8.1, 9.853, 14.484], [4.655, 6.409, 15.035], [9.829, 9.431, 22.304], [8.161, 3.318, 17.588], [7.569, 8.77, 18.657], [7.135, 6.211, 16.014], [3.741, 7.108, 19.521], [7.992, 9.546, 20.806], [4.702, 2.311, 16.1], [4.264, 9.558, 13.95], [0.283, 1.436, 17.602], [5.926, 0.931, 14.148], [9.996, 4.857, 11.574], [5.26, 9.491, 20.406], [3.123, 0.951, 15.194], [0.279, 4.191, 14.784], [1.867, 3.196, 18.474], [4.005, 4.037, 22.072], [3.637, 1.321, 18.073], [2.508, 1.974, 20.447], [2.18, 8.484, 15.126], [8.497, 4.334, 15.255], [1.133, 9.606, 17.398], [0.314, 10.334, 14.868], [1.799, 5.86, 15.534], [2.765, 3.69, 16.137], [6.058, 8.658, 15.622]]}, "structure_after_r2SCAN": {"cell_angstrom": [10.5, 10.5, 32.0], "elements": "O O O Si O Si O Si O O O Si Si O Si O Si O O Si O O O Si Si O O O Si Si O Si O Si O Si O Si O Si O O Si O Si O O O O Si O O O O O O O O O O Si O Si O Si O O O O O Si O Hf Hf O Hf O O O O O O Hf O Hf Hf O Hf O Hf O O O O O Hf Hf Hf O O Hf O Hf O O O O Hf Hf O O O Hf O O O Hf O O Hf O O O Hf O O O O O O Hf O Hf O O O Hf O O Hf O O Hf O Ac Ac O Ac O Ac O Ac O Ac O Ac Ac O O O O O O Ac O O O O Ac Ac O Ac O O", "tags": "111010011010001111101001000000111001010101100100101101010011110010001110222112122122121111221112111212121121212122121122212221212111212212121221111111111111111111111111111111", "positions_angstrom": [[3.02, 5.726, 10.194], [8.35, 1.817, 15.261], [4.552, -0.001, 9.962], [3.048, 6.274, 8.707], [7.8, 4.144, 12.68], [3.704, 4.766, 6.242], [3.866, 1.414, 7.753], [3.468, 1.096, 10.781], [3.163, 0.801, 12.314], [5.513, 8.206, 5.628], [5.323, 7.287, 17.521], [8.765, 9.824, 6.56], [5.03, 0.634, 8.569], [2.208, 0.648, 5.804], [0.725, 8.906, 14.175], [5.654, 6.201, 12.341], [5.601, 7.839, 8.958], [6.565, 8.687, 12.788], [8.369, 1.678, 10.097], [8.962, 6.721, 6.751], [3.511, 8.229, 11.966], [8.94, 5.704, 8.031], [10.147, 10.12, 5.716], [1.971, 8.198, 11.644], [7.987, 1.631, 8.547], [7.657, 6.452, 5.781], [0.04, 3.918, 9.188], [5.44, 9.821, 7.678], [5.764, 9.775, 6.071], [8.961, 4.293, 8.828], [2.132, 0.808, 9.834], [6.637, 7.421, 11.879], [1.806, 3.961, 11.464], [3.611, 1.467, 6.152], [2.461, 5.691, 5.639], [5.868, 7.261, 15.99], [8.666, 0.412, 7.75], [8.404, 5.088, 11.562], [1.766, 6.825, 7.886], [1.178, 10.051, 9.459], [6.324, 6.992, 7.825], [7.948, 4.51, 10.075], [2.454, 5.443, 11.671], [6.371, 1.542, 8.62], [6.106, 6.777, 6.219], [8.669, 0.577, 12.338], [8.414, 3.063, 7.898], [5.112, 5.533, 5.816], [1.649, 8.641, 10.095], [1.471, 6.856, 6.277], [6.363, 7.958, 10.294], [10.223, 10.398, 10.099], [4.819, 0.511, 5.476], [4.346, 2.422, 10.623], [8.879, 8.308, 7.156], [1.429, 6.655, 11.958], [3.632, 4.993, 7.863], [3.628, 3.132, 5.83], [1.024, 9.129, 12.576], [0.03, 2.216, 11.384], [9.492, 0.973, 11.064], [8.074, 6.665, 11.706], [1.202, 9.896, 6.222], [1.726, 8.403, 5.742], [4.893, 5.517, 13.618], [1.096, 9.805, 7.826], [4.09, 7.516, 8.906], [7.354, 10.024, 5.743], [5.457, 4.081, 14.055], [3.36, 5.287, 13.014], [0.346, 3.708, 10.825], [10.402, 6.494, 6.01], [4.168, 9.555, 25.803], [9.424, 9.55, 25.815], [5.314, 0.802, 26.237], [5.032, 9.502, 22.183], [1.39, 4.124, 22.548], [0.388, 2.55, 24.418], [4.134, 4.461, 18.786], [5.64, 6.054, 24.418], [5.31, 4.305, 26.232], [6.496, 7.564, 22.609], [4.164, 6.052, 25.802], [8.17, 2.55, 24.232], [5.338, 3.947, 20.211], [1.505, 0.802, 24.7], [9.34, 4.695, 22.112], [0.159, 6.745, 18.766], [5.254, 1.94, 20.33], [7.772, 6.028, 21.698], [0.391, 9.552, 24.42], [8.166, 6.054, 24.231], [10.249, 5.088, 17.672], [5.784, 5.977, 20.62], [6.537, 4.684, 22.639], [1.5, 7.801, 24.696], [8.828, 4.189, 19.043], [2.928, 2.364, 22.098], [7.452, 0.856, 18.622], [2.874, 0.807, 26.176], [8.777, 1.412, 17.124], [0.067, 7.796, 26.23], [4.818, 6.025, 22.483], [5.31, 7.802, 26.233], [1.289, 7.787, 22.656], [10.316, 3.247, 20.002], [8.128, 0.802, 26.193], [3.738, 0.554, 19.675], [4.165, 2.552, 25.805], [6.41, 0.493, 22.526], [2.913, 6.048, 24.213], [8.856, 9.938, 16.781], [1.502, 4.3, 24.698], [2.919, 9.563, 24.215], [10.138, 7.785, 14.537], [5.645, 9.555, 24.423], [10.174, 2.854, 21.991], [10.095, 8.607, 18.859], [2.871, 4.303, 26.171], [9.422, 2.548, 25.815], [0.385, 6.049, 24.415], [9.369, 7.255, 21.888], [8.125, 7.803, 26.188], [6.756, 4.303, 24.714], [0.067, 4.299, 26.232], [7.351, 3.491, 20.183], [2.918, 2.55, 24.214], [1.142, 1.314, 22.492], [2.871, 7.804, 26.165], [3.994, 7.699, 21.848], [7.175, 1.037, 20.672], [1.288, 6.129, 20.26], [9.42, 6.048, 25.814], [1.732, 7.082, 17.592], [8.124, 4.301, 26.188], [8.174, 9.56, 24.232], [0.495, 6.087, 22.118], [0.072, 0.799, 26.235], [8.578, 6.108, 19.629], [6.76, 0.803, 24.717], [8.925, 1.416, 21.604], [5.644, 2.552, 24.424], [6.755, 7.803, 24.715], [2.632, 9.475, 19.184], [6.27, 2.268, 12.213], [1.344, 2.082, 14.16], [3.695, 0.482, 21.939], [8.105, 9.835, 14.427], [4.732, 6.576, 14.876], [10.013, 9.59, 21.85], [8.066, 3.38, 17.428], [7.566, 8.81, 18.486], [7.234, 6.44, 15.837], [3.722, 7.219, 19.288], [7.964, 9.666, 20.636], [4.708, 2.302, 15.965], [4.225, 9.575, 13.886], [0.252, 1.625, 17.331], [5.827, 0.985, 14.051], [9.997, 4.885, 11.518], [5.284, 9.669, 20.188], [3.045, 0.829, 15.221], [0.167, 4.238, 14.546], [1.862, 3.354, 18.245], [4.024, 4.192, 21.802], [3.544, 1.376, 17.907], [2.435, 2.086, 20.228], [2.106, 8.484, 14.954], [8.408, 4.404, 15.172], [1.254, 9.836, 17.168], [0.261, 10.377, 14.695], [1.618, 5.929, 15.3], [2.679, 3.674, 15.85], [6.032, 8.834, 15.61]]}, "run_times": ["melt and quench of 2 cells with the learned potential PET-MAD, 64 runs (174 atoms): 2,699 to 5,147 s each on 4 vCPUs (AMD EPYC, Intel Xeon).", "r²SCAN relaxation, 128 runs (174 atoms): 419 to 4,135 s each on 16 vCPUs (AMD EPYC, Intel Xeon).", "a step, with no result as it stopped with an error, 8 runs: 7 to 9 s each on 16 vCPUs (AMD EPYC, Intel Xeon)."]}